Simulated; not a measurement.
{"film": "amorphous In–Ga–Zn oxide (In:Ga:Zn = 5:1:6)", "defect": "one H in an oxygen vacancy", "method": "Plane-wave PAW DFT in VASP 6.6.1, with the potentials In_d, Ga_d_GW, Zn, O and H, at 450 eV, in a periodic amorphous cell of about 72 metal atoms, made self-consistent at the one k-point (¼, ¼, ¼). Each run begins with a rough one in PBEsol, which in a charged cell gives a BRMIX warning, as it starts from neutral atoms. Every run is a single point at a structure that r²SCAN relaxed in our DFT code, in a cell that a learned potential had quenched. A defect's structure is a minimum from a search about one site. It needn't be the lowest there, nor its charge the stable one. The cell has one defect for about 100 O, and a uniform background cancels any charge. Its O are matched to the perfect film's by the least movement, which also names any vacant site, and a distance from the defect is from the nearest of that site and its H. r²SCAN and LAK are meta-GGAs, and HSE06 is a screened hybrid. A hyperfine coupling, as ESR or ENDOR sees it, is between the cell's one unpaired electron and a nucleus, with the atoms at rest, scalar relativity and no spin–orbit coupling. It has an isotropic (Fermi contact) part and a dipolar one, and its principal values include both. The core's polarisation is included for O, and left out for the metals. The nuclear g-factors are 5.586 for ¹H, −0.758 for ¹⁷O, 1.231 for ¹¹⁵In, 1.344 for ⁶⁹Ga and 0.350 for ⁶⁷Zn, from PySCF's table. An atom's spin is that within its own sphere, so the atoms' spins add up to less than one, and H's small sphere holds only about 37% of a neutral H atom's. The spread is the share of the atoms over which the spin lies, by the participation ratio of their spins' sizes. The pattern's standard deviation is that in field of all the ESR lines together, resolved splittings included, from the couplings of all the cell's In, Ga and H, taken as those isotopes, over all directions, at a g of 2 and in a much greater field. It isn't one line's width, and where one nucleus gives most of it, ESR may see separate lines. In, Ga and Zn count as bonded to O within 2.65, 2.35 and 2.5 Å, and to H within 2.45, 2.2 and 2.25, and H to O within 1.3.", "film's_making": "The film is modelled by 7 cubic, periodic and stoichiometric cells of 162 atoms, with no surface and no hydrogen of their own. A learned potential cooled each from a melt, at 10 K/ps from 1,900 to 700 K, at no pressure. 1 more of this film's cells was dropped for beginning to crystallise. r²SCAN relaxed the cells to zero pressure, though a cube keeps a shear stress of about 1 GPa, and aged them: it put a vacancy (neutral, and +2) or a proton at each O, or a hydride beside each metal atom, relaxed, undid that and relaxed again, and kept any form that was over 0.04 eV lower with no O–O or metal–metal bond. A wider search can still find lower ones. A sputtered or ALD film isn't made so, and its structure may differ.", "known_errors": "Such a form is almost never the stable one, and many sites have none. Of about 2,100, 99% lay over the mean of the two neighbouring charges in HSE06, and a neutral H atom by 1.7 to 3.2 eV. In eight small radicals in r²SCAN, each element's largest principal values were on average within 3% of those of PySCF with all electrons. In another, whose spin lies in a p orbital of O, r²SCAN's isotropic part there was 50% too large, and HSE06's 4%. At a Zn with spin in its d shell, the core's term that is left out can exceed the isotropic coupling. In six defects' cells in r²SCAN, four k-points moved the largest isotropic coupling by at most 3%, though in three the gap closed, so a larger cell, which wasn't tried, might not hold the electron so. LAK's and HSE06's values are at r²SCAN's structure, and would differ at their own. No second code has repeated a film.", "lab_check": "Against the largest principal values at ten nuclei, of interstitial Zn in ZnSe, H in CaF₂, muonium in MgO and the radicals ZnH, GaO and InO, HSE06's median miss was 5%, with eight within 30%, which passes our bars of 15% and three quarters. r²SCAN's was 5%, and LAK's 6%. But the only Ga and In among them, in GaO and InO, were 46 and 68% too small in HSE06, 30 and 44% in r²SCAN, and 10 and 12% in LAK. We found no measured coupling of a vacancy, or in a film.", "series": "Hyperfine couplings: single H atoms in oxygen vacancies in amorphous In–Ga–Zn oxide (In:Ga:Zn = 5:1:6)", "cell": {"name": "cell 1, site 137", "atoms_with_no_defect": "In30 Ga6 Zn36 O90", "side_Å": 12.66, "film's_density_g/cm³": 6.14}, "charge": "0", "hydrogen_is": "H on metal", "metals_about_the_vacant_site_in_the_perfect_film": "InZn3", "atoms_within_4_Å_of_the_defect_or_described_below,_by_their_numbers_in_this_cell,_xyz_in_Å": "the vacant site: 1.44 -0.83 2.07; H 161: 0.00 0.00 0.00; Zn 70: 0.77 0.88 1.16; In 18: -0.97 0.51 -1.53; Zn 53: 3.07 0.02 2.52; In 27: 0.51 -2.26 3.39; Zn 71: 0.67 -2.11 0.41; O 127: -0.64 -1.59 1.73; O 95: 1.79 -3.16 1.89; O 78: 2.33 1.26 -0.15; Zn 67: -2.12 -0.17 1.76; O 93: 3.11 -0.70 4.28; O 97: -0.68 0.83 2.77; O 117: -2.75 0.40 -0.30; O 146: 4.07 -0.90 1.09; O 96: -1.11 -1.61 -2.01; O 121: 1.82 -1.87 -1.12; O 75: -0.17 2.50 -1.43; O 145: 0.81 0.31 -2.86; Zn 66: 3.74 -2.83 1.49; O 131: 0.59 2.78 1.55; Zn 64: -0.08 0.66 4.58; O 99: 0.24 -1.14 5.14; Zn 58: 0.76 -1.68 -2.85; O 156: 3.66 1.93 2.65; In 22: 3.42 -0.50 -1.00; In 0: 1.85 2.16 -2.21; Zn 48: 1.70 2.78 3.16; Ga 35: 0.11 3.83 0.14; O 140: -0.43 -3.81 0.31; O 105: 1.53 1.85 4.83; O 147: 1.39 -3.52 4.97; In 2: 4.59 -2.02 4.81", "about_this_form": ["In r²SCAN this form's highest filled level lies over the conduction edge or within 0.3 eV of it, so in a larger cell the band may take its electrons."], "electrons": "one more than O²⁻, OH⁻, H⁻ and H₂ need", "spin's_spread": {"r²SCAN": 0.123, "LAK": 0.096, "HSE06": 0.086}, "atom_with_the_most_spin_in_its_sphere": {"r²SCAN": "Zn 53", "LAK": "Zn 53", "HSE06": "Zn 53"}, "nuclei,_which_are_any_H_and_the_atoms_with_the_most_spin_or_contact_density": [{"nucleus": "¹H of atom 161", "neighbours_(and_how_many_O_each_metal_has)": "Zn at 1.65 Å (3 O), In at 1.88 Å (5 O); nearest O at 2.44 and 2.66 Å", "spin_in_s,_p_and_d": {"r²SCAN": "0.007 0.000 0.000", "LAK": "0.006 0.000 0.000", "HSE06": "0.006 0.000 0.000"}, "isotropic_coupling_MHz": {"r²SCAN": 29.3, "LAK": 24.5, "HSE06": 23.8}, "principal_values_MHz": {"r²SCAN": [27.5, 28.0, 32.2], "LAK": [22.5, 23.1, 27.9], "HSE06": [21.7, 22.1, 27.6]}}, {"nucleus": "⁶⁷Zn of atom 53", "neighbours": "O at 1.90, 1.98 and 2.00 Å; nearest metal Zn at 2.80 Å", "from_the_defect_Å": 1.89, "in_the_perfect_film": "O at 1.92, 1.96, 1.97 and 2.01 Å; nearest metal Zn at 3.00 Å", "moved_from_there_Å": 0.2, "spin_in_s,_p_and_d": {"r²SCAN": "0.054 0.042 0.006", "LAK": "0.060 0.049 0.005", "HSE06": "0.062 0.046 0.007"}, "isotropic_coupling_MHz": {"r²SCAN": 249, "LAK": 264, "HSE06": 273}, "principal_values_MHz": {"r²SCAN": [240, 242, 265], "LAK": [253, 255, 283], "HSE06": [263, 265, 291]}}, {"nucleus": "⁶⁷Zn of atom 70", "neighbours": "O at 1.95, 2.07 and 2.17 Å; H at 1.65 Å; nearest metal Zn at 2.80 Å", "from_the_defect_Å": 1.65, "in_the_perfect_film": "O at 1.94, 1.94, 1.98, 2.12 and 2.33 Å; nearest metal Zn at 2.75 Å", "moved_from_there_Å": 0.11, "spin_in_s,_p_and_d": {"r²SCAN": "0.023 0.034 0.006", "LAK": "0.026 0.039 0.006", "HSE06": "0.028 0.038 0.006"}, "isotropic_coupling_MHz": {"r²SCAN": 104, "LAK": 113, "HSE06": 122}, "principal_values_MHz": {"r²SCAN": [97, 98, 118], "LAK": [104, 105, 128], "HSE06": [114, 116, 137]}}, {"nucleus": "¹⁷O of atom 78", "neighbours_(and_how_many_O_each_metal_has)": "Zn at 1.95 Å (4 O), Zn at 2.07 Å (3 O), In at 2.24 Å (5 O), In at 2.30 Å (6 O)", "from_the_defect_Å": 2.66, "in_the_perfect_film": "Zn at 1.95 Å (4 O), Zn at 2.12 Å (5 O), In at 2.25 Å (5 O), In at 2.27 Å (6 O)", "moved_from_there_Å": 0.08, "spin_in_s,_p_and_d": {"r²SCAN": "0.004 0.023 0.000", "LAK": "0.005 0.026 0.000", "HSE06": "0.005 0.025 0.000"}, "isotropic_coupling_MHz": {"r²SCAN": -39.8, "LAK": -43.3, "HSE06": -45.4}, "principal_values_MHz": {"r²SCAN": [-34.5, -35.4, -49.6], "LAK": [-37.8, -38.4, -53.6], "HSE06": [-39.8, -40.1, -56.2]}}, {"nucleus": "¹⁷O of atom 93", "neighbours_(and_how_many_O_each_metal_has)": "Zn at 1.90 Å (3 O), Zn at 2.00 Å (4 O), In at 2.05 Å (4 O)", "from_the_defect_Å": 2.77, "in_the_perfect_film": "Zn at 1.92 Å (4 O), Zn at 2.00 Å (4 O), In at 2.04 Å (4 O)", "moved_from_there_Å": 0.18, "spin_in_s,_p_and_d": {"r²SCAN": "0.006 0.017 0.000", "LAK": "0.006 0.022 0.000", "HSE06": "0.007 0.016 0.000"}, "isotropic_coupling_MHz": {"r²SCAN": -57.8, "LAK": -58.3, "HSE06": -63.8}, "principal_values_MHz": {"r²SCAN": [-53.7, -54.6, -65.1], "LAK": [-53.8, -54.5, -66.7], "HSE06": [-59.6, -60.4, -71.6]}}, {"nucleus": "¹¹⁵In of atom 2", "neighbours": "O at 2.04, 2.05, 2.06 and 2.07 Å; nearest metal Zn at 3.10 Å", "from_the_defect_Å": 4.34, "in_the_perfect_film": "O at 2.03, 2.04, 2.05 and 2.08 Å; nearest metal Zn at 3.14 Å", "moved_from_there_Å": 0.19, "spin_in_s,_p_and_d": {"r²SCAN": "0.009 0.003 0.000", "LAK": "0.008 0.003 0.000", "HSE06": "0.009 0.003 0.000"}, "isotropic_coupling_MHz": {"r²SCAN": 285, "LAK": 242, "HSE06": 258}, "principal_values_MHz": {"r²SCAN": [281, 282, 291], "LAK": [238, 238, 249], "HSE06": [254, 254, 265]}}, {"nucleus": "¹¹⁵In of atom 27", "neighbours": "O at 2.10, 2.13, 2.17, 2.20 and 2.22 Å; nearest metal Zn at 2.99 Å", "from_the_defect_Å": 2.16, "in_the_perfect_film": "O at 2.10, 2.10, 2.17, 2.18 and 2.24 Å; nearest metal Zn at 3.12 Å", "moved_from_there_Å": 0.41, "spin_in_s,_p_and_d": {"r²SCAN": "0.005 0.003 0.002", "LAK": "0.004 0.002 0.002", "HSE06": "0.006 0.004 0.002"}, "isotropic_coupling_MHz": {"r²SCAN": 161, "LAK": 116, "HSE06": 163}, "principal_values_MHz": {"r²SCAN": [155, 157, 171], "LAK": [110, 111, 127], "HSE06": [156, 157, 177]}}], "ESR_pattern's_standard_deviation_mT": {"whole": {"r²SCAN": 47.0, "LAK": 36.4, "HSE06": 40.7}, "without_the_nucleus_that_adds_most": {"r²SCAN": 36.8, "LAK": 26.6, "HSE06": 31.0}}, "run_times": ["r²SCAN single point with spin, and hyperfine couplings, in VASP (162 atoms): 1,877 s on 16 vCPUs (AMD EPYC).", "LAK single point with spin, and hyperfine couplings, in VASP (162 atoms): 1,644 s on 16 vCPUs (Intel Xeon).", "HSE06 single point with spin, and hyperfine couplings, in VASP (162 atoms): 4,391 s on 32 vCPUs (AMD EPYC)."]}